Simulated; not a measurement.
{"formula": "CoNiPt2", "space_group": "P4/mmm", "property": "relaxed structure and formation energy", "method": {"name": "r²SCAN", "program": "dft", "known_error": "On magnetic metals in our tests, it missed measured formation enthalpies by 0.08 eV per atom and volumes by 2% on average. Its competing phases and elements may have used any of our builds. Put on one zero, their energies agreed within 0.13 meV per atom in nine of ten, but about one magnetic run in fifty ended in another state."}, "notes": ["A learned potential took the relaxation's first steps, and DFT finished it. No distortion of lower symmetry was looked for, except any that an order of spins or orbitals brings, so the crystal may be unstable against one.", "The values with spin–orbit coupling rest on a further run, with no atom moved and the spins started along c. All the others leave it out.", "The hull is built from a list of measured and predicted phases of these elements, in the same method. Most of those were relaxed by a learned potential and then loosely by DFT, which in a few left the potential's cell as it was.", "In our tests the cohesive energies of 22 transition metals missed by 0.4 eV per atom on average, and a compound carries its elements' errors in proportion.", "The states at the Fermi level are averaged over about 0.1 eV.", "The formation energy is relative to ferromagnetic fcc Co (lower in r²SCAN than its usual form), ferromagnetic fcc Ni and fcc Pt.", "The relaxed crystal is itself among the listed phases, one from the Materials Project.", "r²SCAN puts the magnetic metals Cr, Fe and Co too low in energy beside many of their compounds, so one that has been made can seem unstable, most of all where that element is among its competing phases. In our tests, the formation energies of CoSb, Co₂P, Zr₂Co, HfCo₂, FeGe, FeSi and Cr₃Si lay about 0.1 to 0.2 eV per atom above measured ones, but those of Pt's alloys with Cr or Fe (CrPt₃, FePt, FePt₃ and Fe₃Pt) lay about as far below.", "r²SCAN can give a metal moments that are too large, or that the real one lacks, and can choose the wrong order."], "structure": {"cell": {"a": 2.69, "c": 7.308}, "sites": [["Co", "1a", 0, 0, 0], ["Ni", "1b", 0, 0, 0.5], ["Pt", "2h", 0.5, 0.5, 0.2502]], "relaxed_in": "r²SCAN", "before_relaxation": {"source": "a calculated one from the Materials Project", "space_group": "P4/mmm", "cell": {"a": 2.689, "c": 7.333}, "sites": [["Co", "1a", 0, 0, 0], ["Ni", "1b", 0, 0, 0.5], ["Pt", "2h", 0.5, 0.5, 0.2507]]}}, "values": {"formation_energy_eV_per_atom": -0.134, "energy_above_hull_meV_per_atom": 7, "cohesive_energy_eV_per_atom": 5.32, "band_gap_eV": 0.0, "states_at_fermi_level_per_eV_per_atom": 0.99, "unenhanced_sommerfeld_coefficient_mJ_per_K2_per_mol_of_atoms": 2.34, "density_g_per_cm3": 15.95, "volume_Å3_per_atom": 13.22, "magnetic_order": "ferromagnetic", "kind_of_order_is_decided_in_this_method": true, "net_moment_μB_per_formula_unit": 3.73, "formation_energy_with_spin_orbit_eV_per_atom": -0.125, "band_gap_with_spin_orbit_eV": 0.0, "states_at_fermi_level_with_spin_orbit_per_eV_per_atom": 0.96, "dimensions_of_bonding": 3, "is_polar": false, "nearest_neighbours_Å": {"Co–Pt": 2.64, "Ni–Pt": 2.64}, "neighbours": {"Co": "8 Pt at 2.64 Å and 4 Co at 2.69 Å [cuboctahedron]", "Ni": "8 Pt at 2.64 Å and 4 Ni at 2.69 Å [cuboctahedron]", "Pt": "4 Ni at 2.64 Å, 4 Co at 2.64 Å and 4 Pt at 2.69 Å [cuboctahedron]"}, "shortest_distances_of_other_pairs_Å": {"Co–Ni": 3.65}, "lowest_mixture_of_other_formulas": [{"formula": "Co2Ni3Pt5", "space_group": "C2/m", "share_of_atoms": 0.714, "formation_energy_eV_per_atom": -0.14, "structure_is_from": "Alexandria"}, {"formula": "Co3NiPt4", "space_group": "I4/mmm", "share_of_atoms": 0.286, "formation_energy_eV_per_atom": -0.14, "structure_is_from": "Alexandria"}], "energy_above_that_mixture_meV_per_atom": 7}, "notes_on_the_results": {"notes": ["Learned potentials relaxed some other structures of this formula and put them higher, and DFT didn't calculate them. The nearest is in space group R3m, and is estimated to lie about 115 meV per atom higher."]}, "run_times": {"relaxation_and_ground_state": ["The learned potential PET-OMat, first guess at the structure, which DFT may not use (4 atoms): 6 s on 4 vCPUs (Intel Xeon).", "r²SCAN single point, 5 runs (spin-polarised): from 7 s (4 atoms, 196 k-points) to 74 s (8 atoms, 400 k-points, light settings) on 4 vCPUs (Intel Xeon), summing to 2.4 min.", "r²SCAN relaxation, 2 runs (4 atoms, spin-polarised, 5 steps): 13 s (726 k-points) and 36 s (3,888 k-points) on 4 vCPUs.", "r²SCAN single point, 15 runs: from 7 s (4 atoms, 588 k-points, light settings) to 42 s (8 atoms, 900 k-points, spin-polarised) on 4 vCPUs (AMD EPYC), summing to 3.8 min.", "r²SCAN single point (16 atoms, 192 k-points, spin-polarised, light settings): 22 s on 16 vCPUs (AMD EPYC).", "r²SCAN relaxation (4 atoms, 726 k-points, spin-polarised, 5 steps): 17 s on 4 vCPUs (AMD EPYC).", "r²SCAN relaxation, 3 runs (spin-polarised): from 13 s (8 atoms, 360 k-points, 6 steps) to 16 s (8 atoms, 392 k-points, 5 steps) on 16 vCPUs (AMD EPYC), summing to 44 s.", "r²SCAN single point with band energies (4 atoms, 3,888 k-points, bands at 355 k-points, spin-polarised): 44 s on 4 vCPUs (Intel Xeon 6975P-C).", "r²SCAN single point with density of states (4 atoms, 3,200 k-points, spin-polarised): 21 s on 4 vCPUs (AMD EPYC 9R45).", "r²SCAN+SOC single point with density of states (4 atoms, 3,200 k-points): 23 s on one H100 GPU.", "Together these used 52 vCPU-minutes and 23 s of an H100."]}}